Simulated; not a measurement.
{"formula": "AsF5", "space_group": "P6_3/mmc", "property": "phonon spectrum", "method": {"name": "harmonic phonons by finite displacements in r²SCAN+rVV10", "program": "The DFT code for the forces and phonopy 4.13 for the interpolation, with our own scripts for the force constants and sums", "known_error": "In our tests of r²SCAN on insulators without moments, the highest optical frequency at Γ, without any longitudinal shift, was typically 1.3% from the measured one (91 crystals) and the entropy at 298 K 1.2% (62), with nine in ten within about 6 and 4%, but one soft polar mode was 30% too low."}, "notes": ["The force constants are from frozen waves at 4 distinct wavevectors, on a superlattice that is at least 11 Å across.", "The LO–TO splitting is from Born charges and ε∞ found by perturbation theory with r²SCAN.", "The optical frequencies at Γ are without the shift of the longitudinal modes.", "The sums over the modes are given whether or not the crystal survives to each temperature, and leave out anharmonicity and thermal expansion.", "The low modes, which move whole molecules or free atoms against one another, weren't tested against measurement.", "An instability between the calculated wavevectors could be missed, as could a weak one to a uniform strain.", "The Debye temperature is that of a Debye spectrum with the same mean frequency, and can lie far from the usual one, which rests on the sound waves.", "The dispersion's lines are in the reciprocal axes of the conventional cell, and run from Γ up to the wave that doubles the primitive cell. A point with * is interpolated, which is least sure for the lowest branches, and can make a real mode imaginary. At ζ = 0 the longitudinal modes have their shift for that direction.", "The remaining notes are on the crystal's structure and ground state.", "In a crystal of molecules, the gap in r²SCAN+rVV10 was typically 35 to 45% narrower than by G₀W₀ in our tests."], "caution": "Some of these results are doubtful; see the notes after them.", "values": {"has_imaginary_modes": null, "highest_frequency_cm-1": 832, "optical_frequencies_at_gamma_cm-1": [25, 25, 49, 49, 53, 56, 59, 59, 59, 138, 138, 170, 170, 335, 335, 355, 355, 361, 373, 373, 376, 376, 393, 627, 646, 714, 730, 731, 733, 793, 793, 796, 796], "highest_longitudinal_frequency_at_gamma_cm-1": 831, "frequencies_at_zone_boundary_cm-1": {"A": [18, 18, 18, 18, 51, 51, 51, 51, 57, 57, 66, 66, 155, 155, 155, 155, 344, 344, 344, 344, 375, 375, 375, 375, 400, 400, 622, 622, 729, 729, 764, 764, 794, 794, 794, 794], "M": [20, 33, 40, 40, 43, 45, 46, 58, 72, 79, 90, 100, 130, 152, 153, 154, 330, 350, 357, 366, 368, 370, 370, 379, 382, 384, 626, 631, 719, 724, 724, 725, 791, 799, 809, 832], "L": [31, 31, 47, 47, 53, 53, 61, 61, 77, 77, 96, 96, 142, 142, 153, 153, 342, 342, 343, 343, 376, 376, 376, 376, 393, 393, 612, 612, 723, 723, 741, 741, 795, 795, 819, 819]}, "dispersion_cm-1": {"(ζ, 0, 0)": {"ζ = 0": [0, 0, 0, 25, 25, 49, 49, 53, 56, 59, 59, 59, 138, 138, 170, 171, 335, 355, 355, 361, 368, 373, 373, 376, 376, 393, 627, 646, 714, 730, 731, 733, 793, 793, 796, 831], "ζ = 1/4*": [15, 24, 26, 33, 46, 49, 51, 55, 59, 65, 74, 78, 135, 143, 163, 165, 333, 353, 356, 363, 369, 371, 371, 377, 378, 390, 626, 639, 716, 727, 727, 730, 792, 798, 801, 832], "ζ = 1/2": [20, 33, 40, 40, 43, 45, 46, 58, 72, 79, 90, 100, 130, 152, 153, 154, 330, 350, 357, 366, 368, 370, 370, 379, 382, 384, 626, 631, 719, 724, 724, 725, 791, 799, 809, 832]}, "(ζ, ζ, 0)": {"ζ = 0": [0, 0, 0, 25, 25, 49, 49, 53, 56, 59, 59, 59, 138, 138, 170, 171, 335, 355, 355, 361, 368, 373, 373, 376, 376, 393, 627, 646, 714, 730, 731, 733, 793, 793, 796, 831], "ζ = 1/3*": [31, 31, 41, 45, 45, 58, 62, 63, 66, 66, 96, 96, 132, 147, 153, 153, 327, 357, 357, 367, 368, 368, 369, 380, 382, 382, 628, 628, 722, 722, 723, 723, 798, 798, 807, 831], "ζ = 1/2": [20, 33, 40, 40, 43, 45, 46, 58, 72, 79, 90, 100, 130, 152, 153, 154, 330, 350, 357, 366, 368, 370, 370, 379, 382, 384, 626, 631, 719, 724, 724, 725, 791, 799, 809, 832]}, "(0, 0, ζ)": {"ζ = 0": [0, 0, 0, 25, 25, 49, 49, 53, 56, 59, 59, 59, 138, 138, 170, 170, 335, 335, 355, 355, 373, 373, 376, 376, 393, 402, 627, 646, 730, 731, 733, 775, 793, 793, 796, 796], "ζ = 1/4*": [11, 11, 22, 22, 43, 49, 49, 56, 56, 56, 59, 62, 144, 144, 166, 166, 338, 338, 351, 351, 374, 374, 376, 376, 395, 402, 623, 634, 730, 730, 746, 773, 793, 793, 795, 795], "ζ = 1/2": [18, 18, 18, 18, 51, 51, 51, 51, 57, 57, 66, 66, 155, 155, 155, 155, 344, 344, 344, 344, 375, 375, 375, 375, 400, 400, 622, 622, 729, 729, 764, 764, 794, 794, 794, 794]}}, "density_of_states": {"bin_width_cm-1": 50, "percent_of_modes": [15, 19, 5, 6, 0, 0, 7, 21, 0, 0, 0, 0, 6, 0, 11, 6, 5]}, "mean_frequency_cm-1": 342, "mean_frequency_by_element_cm-1": {"As": 336, "F": 343}, "debye_temperature_of_the_mean_frequency_K": 656, "widest_gap_cm-1": 209, "branch_groups": [{"branches": 12, "range_cm-1": [0, 100], "kinetic_energy_percent": {"F": 77, "As": 23}}, {"branches": 4, "range_cm-1": [130, 171], "kinetic_energy_percent": {"F": 100}}, {"branches": 10, "range_cm-1": [327, 402], "kinetic_energy_percent": {"F": 84, "As": 16}}, {"branches": 2, "range_cm-1": [611, 646], "kinetic_energy_percent": {"F": 100}}, {"branches": 4, "range_cm-1": [714, 775], "kinetic_energy_percent": {"F": 86, "As": 14}}, {"branches": 4, "range_cm-1": [791, 832], "kinetic_energy_percent": {"F": 73, "As": 27}}], "zero_point_energy_meV_per_atom": 63.6, "vibrational_free_energy_meV_per_atom": {"50 K": 62, "100 K": 57, "200 K": 39, "298 K": 14, "600 K": -100, "1000 K": -307}, "vibrational_entropy_J_per_K_mol_atoms": {"50 K": 6.2, "100 K": 12.5, "200 K": 21.6, "298 K": 28.5, "600 K": 43.3, "1000 K": 55.4}, "isochoric_heat_capacity_J_per_K_mol_atoms": {"50 K": 7.4, "100 K": 10.8, "200 K": 15.7, "298 K": 18.9, "600 K": 22.9, "1000 K": 24.1}, "isochoric_specific_heat_at_298_K_J_per_g_K": 0.669, "mean_on_site_force_constant_N_per_m": {"As": 905, "F": 214}, "rms_displacement_along_one_axis_at_298_K_Å": null, "rms_displacement_along_one_axis_at_0_K_Å": null, "rms_displacement_by_axis_at_298_K_Å": null}, "structure": {"cell": {"a": 5.571, "c": 6.125}, "sites": [["As", "2c", "1/3", "2/3", 0.25], ["F", "4f", "1/3", "2/3", 0.5307], ["F", "6h", 0.1597, 0.3194, 0.25]], "relaxed_in": "r²SCAN+rVV10", "starting_structure": "a measured one from the Crystallography Open Database"}, "ground_state": {"method": "r²SCAN+rVV10", "program": "dft", "energy_above_hull_meV_per_atom": 0, "magnetic_order": "none"}, "notes_on_the_results": {"notes": ["The zone's boundary is listed only where a wave doubles the cell. The softest mode there has 74% of its kinetic energy on F and 26% on As, and moves the atoms mostly perpendicular to c. F moves furthest.", "A mode at Γ or on the zone's boundary is too soft, beside the calculation's noise, to be sure of its frequency or that it's real, so the displacements are unsettled and may be far off, and the sums at 50 to 200 K are less sure than the rest.", "The remaining notes are on the crystal's structure and ground state.", "Its volume ends 11% smaller than in the measured structure from which it began. The calculation leaves out thermal and zero-point expansion.", "Only estimates put some other structures of this formula higher, so one may still be lower. They rest partly on a stored DFT result in the DFT code's r²SCAN+rVV10, and partly on a structure that a learned potential relaxed, and DFT didn't."]}, "run_times": {"this_property": ["r²SCAN+rVV10 single point, 7 runs (12 atoms, 4×4×4 k-mesh): 9 to 17 s each on 4 vCPUs (Intel Xeon), summing to 1.7 min.", "r²SCAN+rVV10 single point, 15 runs (24 atoms, 32 k-points): 5 to 11 s each on 16 vCPUs, summing to 1.9 min.", "r²SCAN DFPT permittivity and Born charges with their ground state (12 atoms, 4×4×4 k-mesh, further k-points of its own for the field's response): 16 s on 4 vCPUs (Intel Xeon).", "phonopy, phonon spectrum and thermal properties from given force constants (12 atoms): 5 s on 4 vCPUs (Intel Xeon).", "phonopy, phonon density of states from given force constants (12 atoms): 2 s on 4 vCPUs (Intel Xeon).", "phonopy, phonon dispersion from given force constants (12 atoms): 2 s on 4 vCPUs (Intel Xeon).", "Together these used 39 vCPU-minutes."]}}